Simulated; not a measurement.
{"formula": "HfGeSe", "space_group": "P4/nmm", "property": "Seebeck coefficient against doping and temperature", "of": {"carriers": "electrons"}, "method": {"name": "Boltzmann equation at a constant relaxation time, on HSE06's bands with spin–orbit coupling, as our own script fitted them to its levels and r²SCAN's", "program": "The DFT code and BoltzTraP2 26.3.1", "known_error": "In our tests on five undoped semimetals at 300 K, it had the wrong sign in two, and missed the measured coefficients by 8 to 79 μV/K, while it gave another, Fe₂VAl, a false gap of about 1 eV. In later tests with the DFT code on ScAs and WSi₂, whose bands overlap by over 1 eV, it had the right signs, and missed their small coefficients by up to 7 μV/K. Our only test on a doped crystal whose bands overlap by over 0.1 eV in r²SCAN was Cu₃SbSe₄, which is really a semiconductor, and there it missed measured coefficients by up to 370 μV/K."}, "notes": ["BoltzTraP2 interpolated the bands from 686 k-points that symmetry leaves distinct, and misses further points near the edges by about 8 meV.", "Each mass is that of one parabolic band with as many electrons and the same conductivity or Seebeck coefficient. Those are of the electrons alone, and count the undoped crystal's own among them.", "The values without an axis are for grains of all orientations side by side.", "While one sign of carrier conducts, the coefficient depends on how the relaxation time changes with energy, and not on its length. The second set of values has scattering in proportion to the density of states, which in doped crystals missed measurements by more, nearly always falling short, and sometimes had the wrong sign. Among undoped semimetals it had the measured sign in CoSi, NbP, NbAs, TaAs and ScAs, but on r²SCAN's bands not in Fe₂VAl.", "Doping only moves the Fermi level in the static crystal's bands, which is crude at 10²¹ per cm³. Phonon drag and polarons are left out, and whether the crystal can be so doped or so heated isn't calculated."], "caution": "Some of these results are doubtful; see the notes after them.", "structure": {"origin_choice": 2, "cell": {"a": 3.705, "c": 8.227}, "sites": [["Hf", "2c", 0.25, 0.25, 0.2604], ["Ge", "2a", 0.75, 0.25, 0], ["Se", "2c", 0.25, 0.25, 0.621]], "relaxed_in": "r²SCAN", "starting_structure": "a measured one from the Crystallography Open Database"}, "values": {"net_doping_per_cm3": [1e+18, 1e+19, 1e+20, 1e+21], "seebeck_coefficient_microvolt_per_K": {"300 K": [13, 10, -19, -49], "600 K": [19, 17, -4, -67], "900 K": [23, 21, 10, -57]}, "seebeck_coefficient_with_scattering_by_density_of_states_microvolt_per_K": {"300 K": [7, 7, 2, -20], "600 K": [27, 26, 19, -23], "900 K": [41, 40, 35, -9]}, "seebeck_coefficient_by_axis_microvolt_per_K": {"a": {"300 K": [17, 14, -18, -51], "600 K": [24, 21, -1, -68], "900 K": [27, 26, 14, -57]}, "c": {"300 K": [-23, -23, -29, -28], "600 K": [-38, -38, -44, -49], "900 K": [-46, -46, -50, -58]}}, "conductivity_over_relaxation_time_1e18_per_ohm_m_s": {"300 K": [83, 83, 84, 230], "600 K": [130, 130, 130, 220], "900 K": [170, 170, 170, 220]}, "conductivity_over_relaxation_time_by_axis_1e18_per_ohm_m_s": {"a": {"300 K": [110, 110, 110, 330], "600 K": [180, 180, 170, 310], "900 K": [250, 250, 240, 310]}, "c": {"300 K": [25, 25, 28, 52], "600 K": [29, 29, 30, 49], "900 K": [32, 32, 34, 48]}}, "undoped_seebeck_coefficient_microvolt_per_K": {"300 K": 14, "600 K": 19, "900 K": 23}, "undoped_seebeck_coefficient_with_scattering_by_density_of_states_microvolt_per_K": {"300 K": 8, "600 K": 27, "900 K": 41}, "undoped_seebeck_coefficient_by_axis_microvolt_per_K": {"a": {"300 K": 18, "600 K": 24, "900 K": 27}, "c": {"300 K": -22, "600 K": -37, "900 K": -46}}, "undoped_conductivity_over_relaxation_time_1e18_per_ohm_m_s": {"300 K": 83, "600 K": 130, "900 K": 170}, "undoped_conductivity_over_relaxation_time_by_axis_1e18_per_ohm_m_s": {"a": {"300 K": 110, "600 K": 180, "900 K": 250}, "c": {"300 K": 25, "600 K": 29, "900 K": 32}}, "undoped_carriers_of_each_sign_per_cm3": {"300 K": 1.5e+20, "600 K": 2.3e+20, "900 K": 3.5e+20}, "fermi_level_above_the_conduction_band_bottom_eV": {"300 K": [0.12, 0.12, 0.14, 0.27], "600 K": [0.11, 0.12, 0.13, 0.26], "900 K": [0.11, 0.11, 0.13, 0.25]}, "conductivity_mass_in_electron_masses": {"300 K": [0.11, 0.11, 0.11, 0.13], "600 K": [0.12, 0.12, 0.12, 0.14], "900 K": [0.14, 0.14, 0.14, 0.16]}, "seebeck_mass_in_electron_masses": {"300 K": [1.0, 1.1, 1.2, 1.8], "600 K": [1.4, 1.4, 1.4, 1.5], "900 K": [1.4, 1.4, 1.4, 1.3]}, "highest_power_factor_over_relaxation_time_1e10_W_per_m_K2_s": {"300 K": 66, "600 K": 99, "900 K": 71}, "doping_at_that_power_factor_per_cm3": {"300 K": 7e+20, "600 K": 1e+21, "900 K": 1e+21}, "seebeck_coefficient_at_that_power_factor_microvolt_per_K": {"300 K": -59, "600 K": -68, "900 K": -57}, "overlap_of_these_bands_eV": 0.39}, "ground_state": {"method": "r²SCAN", "program": "dft", "energy_above_hull_meV_per_atom": 0, "magnetic_order": "none"}, "notes_on_the_results": {"notes": ["The bands are r²SCAN's, corrected by a fit to HSE06's own levels at 41 k-points. Near the edges the fit misses a point that is left out of it by about 5 meV, on average.", "The bands have an overlap of 0.39 eV, against an overlap of 0.34 eV in r²SCAN with spin–orbit coupling. A narrow gap or an overlap can change much with the method, and these results with it. HSE06 was made self-consistent on a thin k-mesh, which can widen a narrow gap by about 0.05 eV.", "Within 0.3 eV of their bottom, the conduction bands have minima at a point near k = (0.22, 0.11, 0.5) (8 valleys), at a point near k = (0.41, 0.03, 0) (4 valleys, 0.15 eV higher) and at Γ (one valley, 0.17 eV higher). Here k is in the reciprocal axes of the conventional cell. Valleys with a barrier of under 15 meV between them count as one.", "If the real crystal has a gap, even HSE06 may leave it too narrow or closed, since the structure was relaxed without one, which can move the bonds that set it.", "The undoped crystal's own electrons and holes change the coefficient by 10 μV/K or more up to 10²⁰ per cm³ at 300 K, up to 10²¹ at 600 K and up to 10²¹ at 900 K, and the second set's often at heavier doping and lower temperature too. Those values, of which some even have their sign reversed, hang on the overlap, and on giving electrons and holes the same relaxation time.", "The undoped values hang on the overlap, and the coefficient above all on the assumption that electrons and holes have the same relaxation time.", "The highest power factor is sought among the dopings of 10¹⁷ to 10²¹ per cm³ that give the coefficient the carriers' own sign, and leave the Fermi level within 0.5 eV of the overlap. At 900 K it is still rising at one of those limits. At 300, 600 and 900 K its coefficient is under 100 μV/K in size, so the carriers' own conduction of heat would leave a poor thermoelectric."]}, "run_times": {"this_property": ["r²SCAN+SOC single point with band energies, 12 runs (6 atoms, 486 k-points): from 11 s (bands at 12 k-points) to 22 s (bands at 89 k-points) on 16 vCPUs (AMD EPYC), summing to 3.4 min.", "Gaussian-process model of a hybrid's correction to the bands, 3 runs: 2 s each on 4 vCPUs (Intel Xeon), summing to 6 s.", "HSE06+SOC single point with band energies, 2 runs (6 atoms, 36 k-points, light settings): 65 s (bands at 18 k-points) and 74 s (bands at 13 k-points) on 16 vCPUs (AMD EPYC).", "BoltzTraP2, band interpolation and Boltzmann transport (6 atoms, 6 bands, 686 irreducible k-points): 23 s on 4 vCPUs (Intel Xeon).", "BoltzTraP2, band interpolation and search for valleys (6 atoms, 6 bands, 686 irreducible k-points): 21 s on 4 vCPUs (Intel Xeon).", "Together these used 95 vCPU-minutes."]}}